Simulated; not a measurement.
{"formula": "Mg4Au5Sn", "space_group": "P4/mmm", "property": "optical response and colour of a metal", "method": {"name": "r²SCAN", "program": "dft", "known_error": "In our tests on 21 metals, its reflectance near 633 nm missed the measured one by 4 percentage points in the median, but by 19 to 28 in copper, TiN and AuAl₂, and in an earlier test by 38 in VN."}, "notes": ["The spectrum is that of independent particles, without local fields or spin–orbit coupling. The free electrons' damping isn't calculated, but taken as 0.1 eV. The transitions between bands are smeared by 0.1 eV, and their lifetimes, which would smooth peaks and dips, are left out.", "A reflectance is a flat surface's at normal incidence, and the colour is that of its mirror reflection in daylight. They and ε are means over polarisations. The film is free-standing and has that mean ε, and the sunlight is AM1.5G. The sphere is far smaller than the wavelength, and a value for a range is a mean over photon energy.", "r²SCAN puts the filled d bands of Au too high, so any transitions from them begin too low, in a true metal by some tenths of an eV.", "The lowest plasmon is taken as the first energy at which ε₁ rises through zero with an ε₂ under 2, or under 5 if that zero is sharp. The strongest peak of energy loss can lie far higher. Over 8 eV ε₁ often grazes zero, so the plasmon can be many eV wide, and another zero could have counted. Its energy hasn't been tested against measurement."], "structure": {"cell": {"a": 3.316, "c": 16.662}, "sites": [["Mg", "2g", 0, 0, 0.0966], ["Mg", "2g", 0, 0, 0.2896], ["Au", "1c", 0.5, 0.5, 0], ["Au", "2h", 0.5, 0.5, 0.1934], ["Au", "2h", 0.5, 0.5, 0.3815], ["Sn", "1b", 0, 0, 0.5]], "relaxed_in": "r²SCAN", "starting_structure": "a calculated one from the Alexandria database"}, "values": {"unscreened_plasma_energy_of_free_electrons_eV": 6.96, "least_unscreened_plasma_energy_over_polarisations_eV": 6.47, "polarisation_of_plasmon_and_onset": "across c", "lowest_plasmon_eV": 8.84, "interband_onset_eV": null, "reflectance_percent": {"450 nm": 81, "550 nm": 84, "633 nm": 85, "650 nm": 84}, "permittivity_at_633_nm": {"ε1": -31, "ε2": 18}, "interband_ε2": {"0.5 eV": 101, "0.75 eV": 81, "1 eV": 54, "1.25 eV": 50, "1.5 eV": 41, "2 eV": 16, "3 eV": 5.4, "5 eV": 2.9}, "plasmonic_quality_−ε1/ε2_at_633_nm": 1.7, "colour_CIELAB": {"L*": 94, "a*": -1, "b*": 2, "C*": 2}, "sunlight_absorbed_by_an_opaque_piece_percent": 17, "daylight_through_a_10_nm_film_percent": 20, "width_of_hyperbolic_range_eV": 0.0, "absorption_of_a_small_sphere_in_water_um2_per_um3": {"400 to 700 nm": 9.2, "700 to 1350 nm": 1.9}, "mean_interband_ε2_from_800_to_2500_nm": 62}, "ground_state": {"method": "r²SCAN", "program": "dft", "energy_above_hull_meV_per_atom": 50, "magnetic_order": "none"}, "notes_on_the_results": {"notes": ["The free electrons' plasma energy is 6.96 eV (7.2 across c and 6.5 along c). The plasmon is given for light polarised across c, where the crystal conducts best. With the transitions between bands, the lowest plasmon lies at 8.84 eV, where that polarisation's ε₁ rises through zero and ε₂, with the free electrons' part, is 1.9.", "Up to 8 eV, the mean ε₂ of the transitions between bands has a local peak of 3.3 at 5.6 eV. For light polarised across c, the ε₂ of the transitions between bands is already over 1 at 0.3 eV, the lowest energy that is looked at, so no onset is given. A clear window, in which it stays under 1 just above the plasmon, is looked for only where the plasmon lies under 5 eV.", "Between 0.5 and 5 eV, a small sphere of it in water absorbs with its most prominent peak at 4.53 eV, where its cross-section for each volume is 183 μm² per μm³ and ε is −3.3 + 2.5i. The sphere's plasmon needs ε₁ near −3.5 and a small ε₂."]}, "run_times": {"this_property": ["r²SCAN single point with independent-particle optics (10 atoms, 324 k-points, 162-point k-mesh for the optics, 131 bands, k·p interpolation between the k-points): 95 s on 4 vCPUs (AMD EPYC)."]}}